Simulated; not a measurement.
{"formula": "Cu2HgSnSeS3", "space_group": "Cm", "property": "phonon spectrum", "method": {"name": "harmonic phonons by finite displacements in r²SCAN", "program": "The DFT code for the forces and phonopy 4.13 for the dynamical matrices, with our own scripts for the force constants, their interpolation and the sums", "known_error": "In our tests on crystals that r²SCAN makes metals without moments, the entropy at 298 K was typically 2% from the measured one and at worst 13% too low (13 crystals), the highest optical frequency at Γ, without any longitudinal shift, typically 4% and at worst 14% (14), and the zone's boundary wasn't tested. Those tests had phonopy's usual interpolation, and not this one, which hasn't been tested against measurement. It's least sure for the softest sound waves, which it can make too stiff or too soft, and so for the displacements, above all in layers, chains or molecules."}, "notes": ["The force constants are from frozen waves at 6 distinct wavevectors, on a superlattice that is at least 11 Å across.", "The electrons are smeared by 0.15 eV, which weakens any anomaly that comes from the Fermi surface.", "The sums over the modes are given whether or not the crystal survives to each temperature, and leave out anharmonicity, thermal expansion and the electrons' part.", "The k-points can move a metal's low modes far: in our tests a denser mesh raised one by half in one metal, and made a large imaginary one real in another.", "An instability that the Fermi surface causes between the calculated wavevectors could be missed, as could a weak one to a uniform strain.", "The Debye temperature is that of a Debye spectrum with the same mean frequency, and can lie far from the usual one, which rests on the sound waves.", "Wavevectors q are in the reciprocal axes of the conventional cell. After ≡ comes the shortest equivalent one.", "The values leave out spin–orbit coupling.", "The remaining notes are on the crystal's structure and ground state.", "r²SCAN puts Cu's and Ag's filled d levels too high, so such a compound's gap is typically 0.6 to 1.1 eV too narrow, and can close."], "caution": "Some of these results are doubtful; see the notes after them.", "structure": {"cell": {"a": 7.993, "b": 7.996, "c": 6.811, "beta": 125.59}, "sites": [["Cu", "4b", 0, 0.2354, 0], ["Hg", "2a", 0.4927, 0, 0.4815], ["Sn", "2a", 0.9855, 0, 0.4834], ["Se", "2a", 0.3779, 0, 0.7762], ["S", "2a", 0.8892, 0, 0.7654], ["S", "4b", 0.351, 0.2607, 0.2053]], "relaxed_in": "r²SCAN", "starting_structure": "a calculated one from the Open Quantum Materials Database"}, "values": {"has_imaginary_modes": false, "highest_frequency_cm-1": 339, "optical_frequencies_at_gamma_cm-1": [40, 44, 52, 71, 84, 86, 124, 132, 137, 163, 169, 215, 230, 233, 247, 262, 263, 274, 308, 313, 332], "frequencies_at_zone_boundary_cm-1": {"q = (0, 0, 1/2)": [28, 32, 41, 54, 58, 65, 74, 80, 104, 111, 135, 138, 165, 167, 211, 232, 242, 252, 257, 259, 277, 309, 314, 338], "q = (1, 0, 0) ≡ (0, 1, 0)": [32, 35, 38, 48, 56, 58, 72, 77, 116, 118, 129, 139, 162, 165, 218, 229, 242, 244, 259, 261, 282, 309, 309, 339], "q = (1, 0, 1/2)": [32, 35, 38, 48, 56, 60, 72, 77, 112, 125, 128, 139, 165, 166, 214, 224, 237, 251, 257, 270, 275, 307, 312, 335], "q = (1/2, 1/2, 1/2)": [37, 40, 45, 58, 66, 74, 80, 82, 109, 117, 124, 133, 165, 168, 215, 230, 248, 253, 259, 266, 269, 304, 327, 332], "q = (1/2, 1/2, 0)": [37, 41, 44, 57, 69, 72, 80, 84, 106, 113, 127, 135, 165, 169, 213, 232, 252, 256, 258, 261, 269, 304, 328, 329]}, "dispersion_cm-1": {"(ζ, 0, 0)": {"ζ = 0": [0, 0, 0, 40, 44, 52, 71, 84, 86, 124, 132, 137, 163, 169, 215, 230, 233, 247, 262, 263, 274, 308, 313, 332], "ζ = 1/4*": [21, 25, 39, 43, 54, 61, 70, 84, 87, 125, 130, 137, 164, 169, 211, 231, 242, 251, 261, 262, 270, 310, 312, 332], "ζ = 1/2*": [29, 36, 44, 48, 63, 68, 80, 83, 98, 125, 125, 138, 166, 167, 211, 231, 250, 256, 256, 264, 265, 312, 313, 334], "ζ = 3/4*": [31, 38, 41, 49, 63, 64, 75, 75, 115, 118, 126, 139, 164, 165, 215, 230, 247, 248, 258, 262, 276, 310, 312, 338], "ζ = 1": [32, 35, 38, 48, 56, 58, 72, 77, 116, 118, 129, 139, 162, 165, 218, 229, 242, 244, 259, 261, 282, 309, 309, 339]}, "(0, ζ, 0)": {"ζ = 0": [0, 0, 0, 40, 44, 52, 71, 84, 86, 124, 132, 137, 163, 169, 215, 230, 233, 247, 262, 263, 274, 308, 313, 332], "ζ = 1/4*": [18, 21, 37, 45, 50, 56, 71, 84, 87, 122, 133, 137, 164, 169, 215, 228, 239, 248, 260, 264, 275, 303, 319, 330], "ζ = 1/2*": [30, 37, 41, 47, 62, 67, 78, 83, 85, 119, 132, 138, 165, 167, 216, 229, 241, 253, 255, 264, 279, 301, 324, 329], "ζ = 3/4*": [34, 37, 39, 51, 58, 65, 71, 79, 106, 118, 130, 139, 163, 166, 217, 230, 242, 248, 257, 263, 281, 303, 317, 336], "ζ = 1": [32, 35, 38, 48, 56, 58, 72, 77, 116, 118, 129, 139, 162, 165, 218, 229, 242, 244, 259, 261, 282, 309, 309, 339]}, "(0, 0, ζ)": {"ζ = 0": [0, 0, 0, 40, 44, 52, 71, 84, 86, 124, 132, 137, 163, 169, 215, 230, 233, 247, 262, 263, 274, 308, 313, 332], "ζ = 1/8*": [14, 15, 29, 42, 45, 53, 70, 83, 86, 124, 133, 137, 163, 169, 214, 230, 235, 248, 262, 262, 274, 309, 313, 332], "ζ = 1/4*": [24, 26, 42, 47, 49, 65, 68, 81, 83, 125, 135, 136, 164, 168, 212, 231, 239, 250, 260, 261, 276, 309, 313, 334], "ζ = 3/8*": [27, 31, 42, 52, 55, 66, 75, 81, 89, 120, 135, 137, 165, 167, 211, 232, 242, 252, 258, 260, 277, 309, 313, 337], "ζ = 1/2": [28, 32, 41, 54, 58, 65, 74, 80, 104, 111, 135, 138, 165, 167, 211, 232, 242, 252, 257, 259, 277, 309, 314, 338]}}, "density_of_states": {"bin_width_cm-1": 20, "percent_of_modes": [0, 8, 10, 12, 5, 5, 10, 0, 8, 0, 4, 5, 12, 8, 0, 6, 6]}, "mean_frequency_cm-1": 165, "mean_frequency_by_element_cm-1": {"Cu": 110, "Hg": 57, "Sn": 138, "Se": 152, "S": 251}, "debye_temperature_of_the_mean_frequency_K": 317, "widest_gap_cm-1": 41, "branch_groups": [{"branches": 12, "range_cm-1": [0, 140], "kinetic_energy_percent": {"Cu": 43, "Hg": 23, "Sn": 18}}, {"branches": 2, "range_cm-1": [162, 169], "kinetic_energy_percent": {"Se": 73, "Cu": 19}}, {"branches": 7, "range_cm-1": [210, 282], "kinetic_energy_percent": {"S": 77}}, {"branches": 3, "range_cm-1": [300, 339], "kinetic_energy_percent": {"S": 85, "Sn": 14}}], "zero_point_energy_meV_per_atom": 30.7, "vibrational_free_energy_meV_per_atom": {"50 K": 29, "100 K": 24, "200 K": 1, "298 K": -33, "600 K": -178, "1000 K": -430}, "vibrational_entropy_J_per_K_mol_atoms": {"50 K": 6.5, "100 K": 15.0, "200 K": 28.2, "298 K": 37.2, "600 K": 54.0, "1000 K": 66.6}, "isochoric_heat_capacity_J_per_K_mol_atoms": {"50 K": 9.1, "100 K": 15.9, "200 K": 21.6, "298 K": 23.3, "600 K": 24.5, "1000 K": 24.8}, "isochoric_specific_heat_at_298_K_J_per_g_K": 0.3, "mean_on_site_force_constant_N_per_m": {"Cu": 56, "Hg": 65, "Sn": 189, "Se": 124, "S": 129}, "rms_displacement_along_one_axis_at_298_K_Å": {"Cu": 0.137, "Hg": 0.149, "Sn": 0.099, "Se": 0.107, "S": 0.107}, "rms_displacement_along_one_axis_at_0_K_Å": {"Cu": 0.055, "Hg": 0.044, "Sn": 0.039, "Se": 0.043, "S": 0.052}, "rms_displacement_by_axis_at_298_K_Å": {"Cu": {"a": 0.132, "b": 0.138, "c": 0.137}, "Hg": {"a": 0.146, "b": 0.154, "c": 0.143}, "Sn": {"a": 0.1, "b": 0.102, "c": 0.097}, "Se": {"a": 0.105, "b": 0.112, "c": 0.111}, "S": {"a": 0.106, "b": 0.108, "c": 0.103}}}, "ground_state": {"method": "r²SCAN", "program": "dft", "energy_above_hull_meV_per_atom": 26, "magnetic_order": "none"}, "notes_on_the_results": {"notes": ["For the interpolation, each force constant is shared among its pair's periodic images, with weights that fall as the seventh power of their distance, and the shares are then adjusted to meet Born and Huang's conditions of rotational invariance and zero stress. That leaves the modes at the superlattice's own wavevectors as they were calculated.", "The zone's boundary is listed only where a wave doubles the cell. The softest mode there has 73% of its kinetic energy on Hg and 11% on Cu, and moves the atoms mostly along b. Hg moves furthest.", "It's calculated as a metal, without LO–TO splitting, so if the real crystal has a gap, the top of each band of modes may be too low.", "The dispersion's lines are in the reciprocal axes of the conventional cell, and run from Γ up to the wave that doubles the primitive cell. A point with * is interpolated, which is least sure for the lowest branches, and can make a real mode imaginary, or an imaginary one real."]}, "run_times": {"this_property": ["r²SCAN single point, 121 runs: from 22 s (8 atoms, 600 k-points) to 86 s (16 atoms, 300 k-points) on 16 vCPUs (AMD EPYC), summing to 2.0 h.", "phonopy, phonon spectrum and thermal properties from given force constants (8 atoms): 1 s on 4 vCPUs (Intel Xeon).", "phonopy, phonon spectrum and thermal properties from given force constants (8 atoms): 2 s on 1 vCPU (Intel Xeon).", "phonopy, phonon density of states from given force constants (8 atoms): 1 s on 1 vCPU (Intel Xeon).", "phonopy, phonon dispersion from given force constants (8 atoms): 1 s on 1 vCPU (Intel Xeon).", "Together these used 32 vCPU-hours."]}}